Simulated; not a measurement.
{"formula": "SrV4O10", "space_group": "P-1", "property": "vacancy", "of": {"defect": "V vacancy", "site": ["V", "2i", 0.4578, 0.3808, 0.3394], "charge": 0}, "method": {"name": "r²SCAN+U (U = 1 eV on V) supercell, relaxed in a fixed cell", "program": "dft"}, "notes": ["It is in a ferromagnetic supercell of 90 atoms that repeats every 10.9 Å.", "With a U, the energy of elemental V has a shift that is fitted to measured formation enthalpies.", "In the compound the chemical potential of V is at most its element's, and wherever it is lower, the vacancy costs less by as much.", "Only the neutral defect was calculated, though in a crystal with a gap a charged one may cost less.", "An element's sites are numbered in the order in which the structure lists them.", "The remaining notes are on the crystal's structure and ground state.", "r²SCAN+U can choose the wrong magnetic order, or give one to a crystal that really has none.", "A U can give moments to a compound with one d electron that really has none, as it does the metal SrVO₃, and VO₂, whose ions really pair."], "caution": "The crystal's structure or ground state is in some doubt; see the notes after the results.", "structure": {"cell": {"a": 6.155, "b": 7.34, "c": 8.951, "alpha": 89.88, "beta": 87.73, "gamma": 72.61}, "sites": [["Sr", "2i", 0.1812, 0.2065, 0.0158], ["V", "2i", 0.1188, 0.9655, 0.6609], ["V", "2i", 0.1335, 0.4709, 0.6604], ["V", "2i", 0.4578, 0.3808, 0.3394], ["V", "2i", 0.4736, 0.8872, 0.3359], ["O", "2i", 0.075, 0.4938, 0.8424], ["O", "2i", 0.0836, 0.9644, 0.8447], ["O", "2i", 0.1564, 0.9655, 0.397], ["O", "2i", 0.1743, 0.4532, 0.4095], ["O", "2i", 0.198, 0.1934, 0.6458], ["O", "2i", 0.2044, 0.7052, 0.6292], ["O", "2i", 0.4344, 0.3631, 0.1625], ["O", "2i", 0.4506, 0.9186, 0.1544], ["O", "2i", 0.4698, 0.8777, 0.6019], ["O", "2i", 0.4704, 0.3874, 0.6327]], "relaxed_in": "r²SCAN+U (U = 1 eV on V)", "starting_structure": "a calculated one from the Materials Project"}, "values": {"formation_energy_with_its_atom_put_in_its_element_eV": 6.62, "element_as": "V's fitted energy", "change_of_net_moment_muB": -5.0}, "ground_state": {"method": "r²SCAN+U", "program": "dft", "energy_above_hull_meV_per_atom": 0, "magnetic_order": "ferromagnetic", "kind_of_order_is_decided_in_this_method": false}, "notes_on_the_results": {"notes": ["Of the sites that DFT relaxed, the cheapest is V3.", "Relaxing moves the nearest atoms: 4 O by 0.17 Å outwards on average. The distances that shorten by 0.4 Å or more, to under 3.6 Å, are 1 O–V from 3.65 to 1.64 Å, 1 V–V from 3.60 to 3.14 Å, 1 O–V from 3.91 to 3.17 Å, 1 O–V from 4.13 to 3.20 Å, 1 O–V from 4.48 to 3.42 Å, 1 O–O from 3.48 to 2.69 Å and 1 more, which may include new bonds. Further out, 1 V and 1 O move by 0.7 to 1.9 Å.", "The crystal's gap in r²SCAN+U is 1.21 eV, and the vacancy leaves 4.0 empty states in it, about 0.8 eV above the valence band. Further empty levels lie down to about 0.1 eV under the conduction band.", "If V's charge in the crystal is +5, as was assumed, its vacancy leaves five holes. A U can hold them on single atoms, so relaxations were started with them on chosen atoms, and with none chosen. In the lowest, they go mainly to 1 V at 3.0 Å, 1 V at 3.5 Å, 1 V at 3.6 Å, 1 V at 3.7 Å and 1 V at 5.3 Å from the empty site. The moment within those atoms' spheres is 0.0 μB, against 0.7 in the crystal. Of the four starts, three ended in that state. The start on 1 V at 3.0 Å, 1 V at 3.4 Å, 2 V at 3.5 Å and 1 V at 3.6 Å ended with them on 1 V at 3.0 Å, 1 V at 3.4 Å, 1 V at 3.5 Å, 1 V at 3.6 Å and 1 V at 3.7 Å, 0.11 eV higher. No start put a lone hole on a single anion. Other placements may be lower.", "A learned potential (PET-OMat) gave DFT its first guesses. It also pushed the atoms around this vacancy to look for other minima, and the lowest that it reached in that way led DFT to the form that counts. Such a search can miss a still lower one. Three further starting structures for DFT, on one of the sites, had a new bond or two between the vacancy's anions. Those gave no clearly lower form. Also relaxed: V1 from a pushed guess, 0.42 eV higher (its largest move is V's 1.75 Å and its shortest new contact is O–V at 1.67 Å); V2 from a pushed guess, 0.53 eV higher (its largest move is V's 1.61 Å and its shortest new contact is O–V at 1.66 Å); V4 from a pushed guess, 0.53 eV higher (its largest move is V's 1.76 Å and its shortest new contact is O–V at 1.67 Å); V3 from a starting structure with bonded anions, 5.05 eV higher; V3 from a starting structure with bonded anions, 5.18 eV higher; V3 from a starting structure with bonded anions, 5.86 eV higher.", "The remaining notes are on the crystal's structure and ground state.", "The magnetic order is undecided, since the lowest states are too close to rank with confidence."]}, "run_times": {"this_property": ["The learned potential PET-OMat, relaxations of a supercell with a vacancy (89 atoms, 4 defect positions): 5.6 min on 16 vCPUs (Intel Xeon).", "r²SCAN+U relaxation in a fixed cell, 28 runs (8 k-points, spin-polarised): from 2.6 min (89 atoms, 8 steps) to 17 min (89 atoms, 26 steps) on 16 vCPUs, summing to 3.3 h.", "r²SCAN+U single point, 4 runs (spin-polarised): from 15 s (30 atoms, 24 k-points) to 4.0 min (89 atoms, 3×3×3 k-mesh) on 16 vCPUs (AMD EPYC), summing to 8.7 min.", "Together these used 57 vCPU-hours.", "Its runs, timed or not, include those on the perfect crystal, but not any shared ones behind its element's energy."]}}